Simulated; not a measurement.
{"formula": "AlSeI", "space_group": "Pca2_1", "property": "refractive index and optical absorption", "method": {"name": "r²SCAN+rVV10 by independent particles, moved to HSE06's gap, without excitons, local fields, phonons or spin–orbit coupling", "program": "dft", "known_error": "In our tests on 54 crystals with direct gaps over 1.2 eV, it missed the refractive index measured below the gap by 3% on average, while Abbe numbers were about a quarter too high, and absorption near the edge was often only half the measured."}, "notes": ["Local fields would lower the index and the absorption most for light polarised perpendicular to its layers. In our tests on four layered semiconductors, that index less the one within the layers was 0.2 to 0.6 too high, so a large birefringence may be half the real one, and a small one many times too small or of the wrong sign. If p, d or f levels of I form a band edge, spin–orbit coupling mixes them, which can shrink the spread between polarisations.", "The onsets share the error of HSE06's gap. In our tests on 150 semiconductors to which it gave 1 to 4 eV, HSE06 missed the measured gap by 0.3 eV on average, and was up to about 1 eV too narrow in ionic ones.", "The remaining notes are on the crystal's structure and ground state.", "The gap in r²SCAN+rVV10 is typically 20 to 30% too narrow, by our tests.", "With spin–orbit coupling a gap in r²SCAN+rVV10 is usually too narrow, so it needn't be nearer the real one than the gap without."], "caution": "Some of these results are doubtful; see the notes after them.", "values": {"refractive_index_at_long_wavelengths": 2.16, "electronic_permittivity": 4.66, "refractive_index_at_589_nm": 2.25, "refractive_index_at_589_nm_by_polarisation": {"along a": 2.2, "along b": 2.3, "along c": 2.25}, "birefringence_at_long_wavelengths": 0.082, "birefringence_at_589_nm": 0.095, "abbe_number": 17, "onset_of_direct_absorption_at_1_per_μm_eV": 3.9, "onset_above_band_gap_eV": 0.05, "onset_of_direct_absorption_at_10_per_μm_eV": 4.1, "direct_absorption_at_589_nm_per_μm": 0, "efficiency_of_an_ideal_solar_cell_0.5_μm_thick_by_direct_absorption_percent": 0.1}, "structure": {"cell": {"a": 6.716, "b": 9.119, "c": 6.356}, "sites": [["Al", "4a", 0.0871, 0.1152, 0], ["Se", "4a", 0.0689, 0.1094, 0.3834], ["I", "4a", 0.0436, 0.6447, 0.3816]], "relaxed_in": "r²SCAN+rVV10", "starting_structure": "a calculated one, made by putting other elements into a structure from the Materials Project or the Crystallography Open Database and relaxing it with the learned potential PET-OMat"}, "ground_state": {"method": "r²SCAN+rVV10", "program": "dft", "energy_above_hull_meV_per_atom": 8, "magnetic_order": "none"}, "notes_on_the_results": {"notes": ["Every transition is moved up by 0.45 eV, which makes the least direct gap 3.84 eV, as in HSE06. That is also its band gap.", "The transition across r²SCAN+rVV10's least direct gap, at Γ, is allowed: its Kane energy 2|p|²/m is 3.19 eV, as a mean over polarisations (0.00 along a, 0.00 along b and 9.6 along c). Another strong transition lies only 0.07 eV higher, and isn't counted.", "Some polarisation reaches 1 per μm at 3.85 eV, and at 3.96 eV all of them do, a spread of 0.11 eV. By axis, it is first reached at 3.93 eV along a, 3.96 eV along b and 3.85 eV along c.", "Up to 11 eV, the mean ε₂, smoothed by 0.1 eV, has peaks of 4.2 at 5.0 eV and 9.0 at 6.8 eV.", "Spin–orbit coupling, which is left out, narrows the least direct gap by 0.29 eV, and may move the onsets by as much.", "The remaining notes are on the crystal's structure and ground state.", "The crystal lies 8 meV per atom above another structure of this formula, one built by analogy with a form of InSeI, in space group I4_1/a."]}, "run_times": {"this_property": ["HSE06 single point with band energies (12 atoms, 18 k-points, bands at 9 k-points): 19 s on 16 vCPUs (AMD EPYC).", "r²SCAN+rVV10 single point with independent-particle optics (12 atoms, 54 k-points, 140 bands, k·p interpolation between the k-points): 1.7 min on 4 vCPUs (Intel Xeon).", "r²SCAN+rVV10 single point with independent-particle optics (12 atoms, 54 k-points, 1 k-point for the optics, 28 empty bands): 59 s on 4 vCPUs (Intel Xeon).", "Together these used 16 vCPU-minutes."]}}